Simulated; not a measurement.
{"fragment": "Si", "formula": "Si", "covered_by": "SiCl*, 4 in the cell, or 3.8 a nm²", "face": "δ-Ni₂Si(100)", "about": "Part of a network of reactions for the thermal atomic layer deposition of Ni2Si on itself. The slab was cut from the crystal at rev-vdW-DF2's lattice (a = 5.016, b = 3.715, c = 7.040 Å), and is 6.9 Å thick, with its lowest 44% of atoms held and Ni outermost. In rev-vdW-DF2 it had the lowest surface energy, by only 1 to 3%, of 57 endings of 9 low-index faces that aren't polar, each in its smallest cell, at chemical potentials midway between those of the film's equilibria with its two neighbouring solids. In rev-vdW-DF2's tests of this slab with Cl, CO and an adatom, a finer k-mesh than the energies' moved an energy of adsorption by up to 0.007 eV (0.5%), a wider cell (where the site was the same) by 0.009 eV (0.7%), and more held layers by 0.07 eV (5.0%), where the percentages are of those energies' mean size. The film is taken to be this form of the crystal, though it may grow in another, or be amorphous.", "method": "Plane-wave PAW DFT in our DFT code. rev-vdW-DF2 made the structures and vibrations, from starts that learned potentials proposed, and r²SCAN+rVV10, optB88-vdW and RPBE are single points on those structures. optB88-vdW is close kin to rev-vdW-DF2, so their agreement shows little. RPBE has no dispersion, so it binds large fragments too weakly, to the slab and to each other. A star marks what is adsorbed. Energies are electronic, with no zero-point energy unless they say so. PET-MAD ran with D3 dispersion. The slab is Ni48Si24, with its lowest 32 atoms held, in a cell of 1.05 nm² by 22.5 Å, with a dipole correction. Its k-mesh is 2×2 shifted for structures and 3×3 for energies, which are extrapolated from a Gaussian smearing of 0.2 eV. Each energy had a search for lower electronic states. rev-vdW-DF2's also tested for a magnet, and the other methods have spin only where it found one. In a bond or a structure the slab's atoms are marked (s) and the layer's (l), and z is from the slab's highest atom under the layer alone. Atoms count as bonded within 1.22 times the sum of their covalent radii plus 0.1 Å, and hollows of different stacking aren't told apart. Wavenumbers are with the slab held still, so by the reduced mass the stretch of a bond to one of its atoms is too low, by up to about half where that atom is much the lighter. The layer is held still too, so the stretch of a heavy atom's bond to one of its light atoms can be several times too low. The layer's copies are spectators, and whatever the equation names is added to them. Every structure has that same count, which stay whole on the slab but are arranged anew, and its energy is taken against the layer alone, as its own search arranged it, which needn't be the lowest way. What is added can squeeze the spectators into the rest of a small cell, which can cost more than on a wide face at this coverage. Only a metal atom that is added, bare or in a complex, may bond to spectators, and not if one of its ligands is their like. Any other bond to one counts as another species, and so as another step. Whether such a layer would form, or last at a process's temperature, isn't tested here.", "the_layer_alone_in_rev-vdW-DF2": {"copies_by_their_bonds": {"Si to 2 Ni": 2, "Si to 3 Ni": 1, "Si to 3 Ni and 1 Si": 1}, "contacts_of_bonding_length_between_copies": {"Si–Si": 3}}, "known_errors": ["Against 9 binding energies of H, O and small molecules on Ru, Rh and Ir, derived from measurements, the mean absolute error was 0.33 eV (29% of the mean size) in rev-vdW-DF2, 0.49 (43%) in r²SCAN+rVV10, 0.33 (29%) in optB88-vdW and 0.29 (25%) in RPBE. In rev-vdW-DF2, all of them were too strong. RPBE's error is mostly that of NH₃ and two alkanes, which it binds too weakly or not at all. In rev-vdW-DF2, 7 differences between them of over 0.2 eV (0.61 on average) were 25% off, and 100% had the right sign. So rev-vdW-DF2 missed our pass mark (0.2 eV and 25%, with differences under 50% off and 85% right in sign). Trends between faces are barely tested. No measured case had a halogen, a precursor or a large ligand, or was on Mo or a compound.", "No measured case had B, Si, P, a bare cluster or a C–C scission, and the error in an energy of formation grows with each atom.", "That check is of clean faces. Among spectators only two values were checked, water's binding among O on Ru and CO's barrier to burning among O on Rh (with 0.44 of a layer, against the measured 0.5), and the mean absolute error was 0.18 eV (20% of the mean size) in rev-vdW-DF2, 0.33 (37%) in r²SCAN+rVV10, 0.18 (21%) in optB88-vdW and 0.27 (30%) in RPBE. These are too few for a pass.", "A lower arrangement may exist. A fragment that is no step's reactant has seldom had such a start.", "Of 161 random states and tops on covered faces, a search twice as long from another seed found one lower by over 0.1 eV for 29 (18%), by 1.12 eV at most, and only a higher one for 25. It found one for 1 of the 2 that had none.", "In 14 random cases with no spin in the narrower cells, VASP's r²SCAN+rVV10 gave the saddles' heights over their two ends within 0.008 eV of this program's on average (1.0% of their mean size), and 0.04 eV at worst."], "search": "The learned potential PET-MAD relaxed 64 starts, and then 32 changes to the lowest. Some were set aside, as it bonded to a spectator (18 starts); a spectator broke up (1 start). Another learned potential relaxed the lowest again. DFT relaxed 4 of the proposed structures.", "reaction": "SiH4(g) → Si* + 2 H2(g)", "its_energy_eV": {"covered": {"rev-vdW-DF2": -0.73, "r²SCAN+rVV10": -0.64, "optB88-vdW": -0.58, "RPBE": -0.48, "range": "0.25 eV, 41% of their mean size (0.15 eV without RPBE)", "signs": "agree"}, "clean": {"rev-vdW-DF2": -0.67, "r²SCAN+rVV10": -0.56, "optB88-vdW": -0.53, "RPBE": -0.51}}, "rise_from_the_clean_face_eV": {"rev-vdW-DF2": -0.06, "r²SCAN+rVV10": -0.08, "optB88-vdW": -0.05, "RPBE": 0.03, "range": "0.11 eV, of values near zero (0.03 eV without RPBE)", "signs": "too near zero to tell"}, "in_rev-vdW-DF2": {"bonded": "Si to 4 Ni and 1 Si", "bonded_on_the_clean_face": "Si to 4 Ni and 1 Si", "bonds_to_the_slab_Å": {"Si1–Ni(s)": [2.33, 2.36, 2.45, 2.49], "Si1–Si(s)": [2.4]}, "bader_charge_e": 0.22, "work_function_eV": {"the_layer_alone": 5.46, "with_it": 5.43}, "wavenumbers_cm-1": "144 223 304", "to_the_nearest_spectators_Å": ["Si1–Si(l) 4.10", "Si1–Cl(l) 4.22", "Si1–Cl(l) 5.77"], "structure_Å": "Si1 0.00 0.00 0.87; Si(s) 0.01 -0.04 -1.53; Ni(s) 2.03 -0.29 -0.47; Ni(s) -0.39 2.00 -0.56; Ni(s) -2.17 0.28 -0.03; Ni(s) 0.36 -2.10 -0.09; Si(l) -3.96 1.05 0.99; Cl(l) 2.65 2.76 2.64; Cl(l) -3.22 4.20 3.16"}, "notes_on_the_results": {"doubts": ["Si* on the clean face moves an atom of the slab by 0.76 Å, so it doesn't simply lie on the face as that was cut."]}, "run_times": ["a search for a fragment's layers with the learned potential PET-MAD (100 atoms): 3,895 s on 16 vCPUs (AMD EPYC).", "anneals by molecular dynamics, and relaxations with a learned potential, and not DFT (80 atoms): 103 s on one shared H100.", "relaxations with a learned potential, and not DFT, 2 runs (80 to 81 atoms): 1 to 2 s each on one shared H100.", "rev-vdW-DF2 relaxation of a slab in our DFT code, 9 runs (80 to 81 atoms): 56 to 134 s each on 16 vCPUs (AMD EPYC, Intel Xeon).", "rev-vdW-DF2 single point on a slab in our DFT code, with a search for lower electronic states, 5 runs (80 to 81 atoms): 34 to 676 s each on 16 vCPUs (AMD EPYC, Intel Xeon).", "a search for a fragment's poses with the learned potential PET-MAD (73 atoms): 103 s on 16 vCPUs (AMD EPYC).", "a search for a fragment's poses among spectators with the learned potential PET-MAD (81 atoms): 202 s on 16 vCPUs (AMD EPYC).", "r²SCAN+rVV10 single point on a slab in our DFT code, with a search for lower electronic states, 2 runs (80 to 81 atoms): 279 to 313 s each on 16 vCPUs (Intel Xeon).", "optB88-vdW single point on a slab in our DFT code, with a search for lower electronic states, 2 runs (80 to 81 atoms): 44 to 105 s each on 16 vCPUs (AMD EPYC, Intel Xeon).", "RPBE single point on a slab in our DFT code, with a search for lower electronic states, 2 runs (80 to 81 atoms): 49 to 104 s each on 16 vCPUs (AMD EPYC, Intel Xeon).", "rev-vdW-DF2 force constants of an adsorbate by finite differences in our DFT code (81 atoms): 189 s on 16 vCPUs (Intel Xeon)."]}